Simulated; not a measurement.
{"formula": "Pd3VSe4", "space_group": "P-43m", "property": "electric field gradients and quadrupole couplings", "method": {"name": "r²SCAN+rVV10", "program": "dft", "known_error": "In our tests on 74 crystals, none a known magnet or with a U, 83 quadrupole couplings lay typically 10% from the measured ones, but small ones can be far off, and in four salts with nearly degenerate d orbitals Fe's Mössbauer splittings were mostly 1.6 to 3 times too large."}, "notes": ["The gradients are for atoms at rest. Vzz is the tensor's principal value of largest size.", "The gradients are those of the magnetic state, whose order, uneven filling of the orbitals or slight distortion can give a site a gradient or an asymmetry that the structure's symmetry forbids. Where it makes a site's atoms differ, the largest is given.", "The remaining notes are on the crystal's structure and ground state.", "Without a U, r²SCAN+rVV10 can turn an insulating sulfide or selenide with moments into a metal, as r²SCAN did GaV₄S₈ in our tests, though most such metals had no gap in HSE06 either."], "caution": "The crystal's structure or ground state is in some doubt; see the notes after the results.", "structure": {"cell": {"a": 5.781}, "sites": [["Pd", "3c", 0, 0.5, 0.5], ["V", "1b", 0.5, 0.5, 0.5], ["Se", "4e", 0.2635, 0.2635, 0.2635]], "relaxed_in": "r²SCAN+rVV10", "starting_structure": "a calculated one from the Alexandria database"}, "values": {"sites": {"Pd": {"Vzz_1e21_V_per_m2": null}, "V": {"Vzz_1e21_V_per_m2": 0.0}, "Se": {"Vzz_1e21_V_per_m2": -16.6, "asymmetry": 0.0, "Vzz_axis": "along ⟨111⟩ (towards a neighbouring V)"}}}, "ground_state": {"method": "r²SCAN+rVV10", "program": "dft", "energy_above_hull_meV_per_atom": 149, "magnetic_order": "ferromagnetic"}, "notes_on_the_results": {"notes": ["In 10²¹ V/m², Vzz comes out as −2.13 (asymmetry 0.00) at Pd. That isn't given as a value, since it's what is left of large parts that cancel, on which our codes have disagreed.", "Among the atoms of Se, Vzz lies along 4 different directions.", "By Löwdin's projections, Se's p orbital along the axis of Vzz holds 1.52 electrons, and the two across it 1.43 each on average. These counts move charge from anions to cations, so they compare only between sites with like neighbours, and to about 0.03 electron. In our tests an imbalance of under 0.2 electron followed the gradient poorly.", "The remaining notes are on the crystal's structure and ground state.", "DFT often gives a metal weak moments that the real one lacks, so this one's may not be real."]}, "run_times": {"this_property": ["r²SCAN+rVV10 single point with electric field gradients, 2 runs (8 atoms, spin-polarised): 44 s (11×11×11 k-mesh) and 55 s (2,048 k-points) on 16 vCPUs (AMD EPYC).", "r²SCAN+rVV10 single point (8 atoms, 500 k-points, spin-polarised): 71 s on 4 vCPUs (AMD EPYC).", "Together these used 31 vCPU-minutes."]}}